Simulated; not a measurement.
{"formula": "Hf6Co5Pt", "space_group": "Cmmm", "property": "magnetic ground state among collinear orders", "method": {"name": "r²SCAN", "program": "dft", "known_error": "On metals of V to Ni other than oxides and halides in our tests, it told rightly whether a magnet has a net moment or is an antiferromagnet in 82 of 96, made strong magnets' net moments 14% too large on average, and gave moments to 13 of 22 that have no magnetic order. Its competing phases and elements may have used any of our builds. Put on one zero, their energies agreed within 0.13 meV per atom in nine of ten, but about one magnetic run in fifty ended in another state."}, "notes": ["The moments are spins alone, and a site's is that within a sphere whose radius is about 0.4 of its atom's shortest bond.", "A label such as Hf1 counts that element's sites, in the structure's order.", "The values with spin–orbit coupling rest on a further run, with no atom moved and the spins started along c. All the others leave it out.", "The polarisation is averaged over about 0.1 eV.", "Moments that are too large can reverse the polarisation's sign, as they do in iron.", "r²SCAN puts the magnetic metals Cr, Fe and Co too low in energy beside many of their compounds, so one that has been made can seem unstable, most of all where that element is among its competing phases.", "In our tests r²SCAN made most magnetic metals' net moments too large, a few by over half. A weak moment can be several times too large, and even a large one may not be real."], "caution": "Some of these results are doubtful; see the notes after them.", "values": {"magnetic_order": "ferromagnetic", "kind_of_order_is_decided_in_this_method": true, "net_moment_μB_per_formula_unit": 6.18, "magnetisation_T": 0.37, "site_moments_μB": {"Hf1": -0.1, "Hf2": -0.11, "Co1": 1.55, "Co2": 1.53, "Co3": 1.59, "Pt": 0.15}, "spin_polarisation_at_fermi_level_percent": 43, "with_spin_orbit": {"sizes_of_spin_moments_μB": {"Co": 1.56, "Pt": 0.16}, "net_spin_moment_μB_per_formula_unit": 6.25}, "without_it_on_the_same_k_points": {"sizes_of_spin_moments_μB": {"Co": 1.56, "Pt": 0.16}, "net_spin_moment_μB_per_formula_unit": 6.15}, "list_of_orders": [{"order": "parallel spins", "energy_meV_per_magnetic_atom": 0}, {"order": "spins opposed in none of the Co1–Co2 pairs at 3.18 Å, none of the Co3–Co3 pairs at 3.19 Å, half of the Co2–Co3 pairs at 3.21 Å and none of the Co2–Co2 pairs at 3.22 Å", "energy_meV_per_magnetic_atom": 19.1}, {"order": "spins opposed in all of the Co1–Co2 pairs at 3.18 Å, none of the Co3–Co3 pairs at 3.19 Å, none of the Co2–Co3 pairs at 3.21 Å and none of the Co2–Co2 pairs at 3.22 Å", "energy_meV_per_magnetic_atom": 49}]}, "structure": {"cell": {"a": 4.518, "b": 13.549, "c": 6.422}, "sites": [["Hf", "4k", 0, 0, 0.2411], ["Hf", "8n", 0, 0.33, 0.2465], ["Co", "2b", 0.5, 0, 0], ["Co", "4i", 0, 0.1653, 0], ["Co", "4j", 0, 0.1667, 0.5], ["Pt", "2c", 0.5, 0, 0.5]], "relaxed_in": "r²SCAN", "starting_structure": "a calculated one from the Alexandria database"}, "ground_state": {"method": "r²SCAN", "program": "dft", "energy_above_hull_meV_per_atom": 40}, "notes_on_the_results": {"notes": ["By their coarse meshes of k-points, the list's energies can be several meV off.", "This is the lowest state found from 27 collinear starts. The list's distances and energies, per Co, are from rougher runs with fewer k-points, on the structure relaxed from parallel spins. With the two compared states relaxed and with the full k-points, the best other state lies 14.6 meV per Co higher. The list leaves out further states, from +49 up."]}}